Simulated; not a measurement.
{"formula": "YScO3", "space_group": "Imma", "property": "band gap", "method": {"name": "HSE06, without phonons or spin–orbit coupling, but for the values that name the coupling", "program": "dft"}, "caution": "The crystal's structure or ground state is in some doubt; see the notes after the results.", "values": {"band_gap_eV": 5.22, "gap_type": "direct", "valence_top_at": "Γ", "conduction_bottom_at": "Γ", "least_direct_gap_eV": 5.22, "band_gap_with_spin_orbit_eV": 5.22}, "measured": ["Measured on YScO3 (phase not stated): band gap 5.8 eV (film, co-sputtered on Ge).", "Measured on YScO3 (amorphous): band gap 6.0 eV (film)."], "structure": {"cell": {"a": 5.605, "b": 8.101, "c": 5.509}, "sites": [["Y", "4e", 0, 0.25, 0.4657], ["Sc", "4a", 0, 0, 0], ["O", "4e", 0, 0.25, 0.8648], ["O", "8g", 0.25, 0.0775, 0.25]], "relaxed_in": "r²SCAN", "starting_structure": "a calculated one from the Alexandria database"}, "ground_state": {"method": "r²SCAN", "program": "dft", "energy_above_hull_meV_per_atom": 83, "band_gap_eV": 4.2, "magnetic_order": "none"}, "notes_on_the_results": {"notes": ["Spin–orbit coupling doesn't change the gap in r²SCAN on this structure, and so is taken not to change HSE06's.", "The remaining notes are on the crystal's structure and ground state.", "Another structure of this formula, one from the Materials Project in space group Pnma, lies 67 meV per atom below the crystal."], "on_the_method": {"known_error": "In our tests on crystals other than halides to which it gave 4 to 6 eV, HSE06 missed 14 measured band gaps by 0.4 eV on average, nearly always too narrow, and 28 edges of absorption by as much, either way."}}, "run_times": {"this_property": ["HSE06 single point with band energies (10 atoms, 48 k-points, bands at 1 k-point): 7 s on 16 vCPUs (AMD EPYC).", "r²SCAN+SOC single point with band energies (10 atoms, 72 k-points, with a search for the band edges over many further k-points): 9 s on 16 vCPUs (AMD EPYC).", "Together these used 4.3 vCPU-minutes.", "Of these, the runs added for a study of the band edges with spin–orbit coupling (methods run: r²SCAN+SOC) used 2.4 vCPU-minutes.", "A calculation may also rest on runs that weren't added for it."]}}